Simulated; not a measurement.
{"formula": "Zn5Al3", "space_group": "R-3m", "property": "orbital make-up of the electronic states", "method": {"name": "r²SCAN, with Löwdin's projections of the states", "program": "our DFT code", "known_error": "In our tests on 61 crystals, our DFT code and VASP agreed within 0.05 eV on a centre and 1 point on a share nine times in ten, but another choice of orbitals often changes a share by 10 to 60% of itself, and typically moves a centre by 0.1 eV, or by 0.3 for an early metal's d and 0.7 for a metal's p."}, "notes": ["Our DFT code projects the states on free atoms' orbitals, made orthogonal by Löwdin's method, and our own script averages over energy, so counts and shares are approximate.", "A shell's centre is the mean energy of the middle 80% of its filled states, over all its element's atoms, and its marks are the means around their 10% and 90% points. Its count includes its share of the bonds, so a formally empty shell has one too.", "In our tests against measurement (in arXiv:1505.05245 and arXiv:2007.11150), r²SCAN put the d states of Zn and Cd 1.6 to 3.2 eV too high.", "Energies are from the Fermi level, and states are counted down to −17 eV. A shell may have gaps between its marks, so its centre is a mean and needn't be a level. Weight in a distant band can pull a mark far out, and the centre too.", "Densities of states are of both spins, and are converged to about 5%, except beside narrow peaks and in dips. Those at the Fermi level are averaged over about 0.1 eV, so beside a steep edge they take in its tail."], "caution": "Some of these results are doubtful; see the notes after them.", "structure": {"cell": {"a": 5.682, "c": 12.982}, "sites": [["Zn", "3a", 0, 0, 0], ["Zn", "3b", 0, 0, 0.5], ["Zn", "9d", 0.5, 0, 0.5], ["Al", "9e", 0.5, 0, 0]], "relaxed_in": "r²SCAN", "starting_structure": "a calculated one from the Alexandria database"}, "values": {"filled_shells": {"Zn 3d": {"electrons_per_atom": 10.0, "centre_eV": -7.95, "lower_mark_eV": -8.4, "upper_mark_eV": -7.5}, "Al 3p": {"electrons_per_atom": 2.8, "centre_eV": -4.52, "lower_mark_eV": -8.9, "upper_mark_eV": -1.0}}, "states_at_the_fermi_level_per_eV_per_atom": 0.28, "mean_states_per_eV_per_atom_in_ranges_from_the_fermi_level": {"−1.5 to 0 eV": 0.29, "−0.3 to 0 eV": 0.27, "0 to 0.3 eV": 0.29, "0 to 1.5 eV": 0.31}, "shares_at_the_fermi_level_percent": {"Al 3p": 34, "Zn 3d": 2, "the rest": 63}, "states_at_the_fermi_level_per_eV_per_atom_of_its_element": {"Zn 3d": 0.011, "Al 3p": 0.26}}, "ground_state": {"method": "r²SCAN", "program": "our DFT code", "energy_above_hull_meV_per_atom": 33, "magnetic_order": "none"}, "notes_on_the_results": {"notes": ["Within 1.5 eV of the Fermi level the density of states, per eV and atom and averaged over about 0.1 eV, is highest (0.35) at +1.15 eV. Within 1.5 eV of the Fermi level it is lowest (0.27) at −0.20 eV.", "The rest of the states lies in shells that aren't named, such as most elements' outer s, or in no orbital, as between the atoms. At the Fermi level it is so large that the named shells are a poor description. Most metals' empty p shells aren't projected on, so their neighbours' counts and shares take in part of that weight."]}, "run_times": {"this_property": ["Our DFT code, r²SCAN single point with density of states (8 atoms, 8×8×8 k-mesh, 14×14×14 k-mesh for the density of states): 7 s on 16 vCPUs (AMD EPYC)."]}}